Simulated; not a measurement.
{"defect": "a vacancy of O", "passivant": "2 Al in place of 2 Hf beside it", "place": "0.2 Å into the monoclinic HfO₂ from interface 1, monoclinic HfO₂(001) under amorphous SiO₂", "stack": "monoclinic HfO₂(001) on amorphous SiO₂", "series": ["the passivants of one O vacancy (at O227, a vacancy of O) in a stack of monoclinic HfO₂(001) on amorphous SiO₂, by the passivant"], "model": "The clean cell has 267 atoms and is 11.5 × 11.6 Å in the plane. It repeats 13 Å of monoclinic HfO₂ and 14 Å of amorphous SiO₂, with no vacuum. The periodic stack has 13 Å of monoclinic HfO₂(001), at its own lattice, and 14 Å of amorphous SiO₂, with two abrupt interfaces and no hydrogen. The glass was melted and quenched between the crystal's faces, with springs to keep the crystal whole, on the learned potential NEP89, and then annealed on the learned potential PET-MAD, while a restraint kept the layers from polarising along the normal. This one was chosen from 8 that r²SCAN relaxed, by their energies, gaps, built-in fields and odd coordinations. r²SCAN aged it by keeping whichever of 377 local disturbances lowered it, and relaxed its atoms and its period. It is one model of many possible local structures.", "method": "Plane-wave PAW DFT in our DFT code, with waves that fade out about a cutoff of 510 eV and end at 561, the one k-point (¼, ¼, ¼) and 0.01 eV of Gaussian smearing. The meta-GGA r²SCAN and the screened hybrid HSE06 each relaxed all the atoms, at a fixed lattice. The learned potential PET-MAD, which knows no charge, relaxed 44 starts of the bare defect and 58 with the passivant, and proposed their forms. Rough neutral single points, and then the relaxed states' orbitals, suggested which charges could be stable with the Fermi level between about -0.5 and 6.9 eV on HSE06's scale below. No charge past ±4 was tried, nor past ±2 in a cell that differs from the clean one only by an O atom or an added H. r²SCAN relaxed the likeliest forms, and any that were built by rule, with the charge +2, +1, 0, −1 or −2 when bare and +2, +1, 0, −1, −2, −3 or −4 with the passivant. In each charge that the bare defect or the passivated one held, it also relaxed any new form among the lowest two that another learned potential found from those forms and 32 or more distortions. For the bare and the passivated defect that search had two rounds, whose starts and forms are counted together, repeats included. The second had more and other distortions, and handed up to twice as many forms to r²SCAN. HSE06 relaxed the lowest of them, and further starts. Each charge's lowest state was then solved again with a free spin and a search for lower electronic states. A charge counts only if it stays at the defect, and its periodic images are removed by this study's own solution of Komsa and Pasquarello's model for layered dielectrics. The single points are only of the charges that HSE06 holds. So small a cell can't show a shallow level. A layer's band edges are calculated apart, in the same functional on a k-mesh, and lined up by the potential at its inner atoms. They are the bulk material's, and lack a thin layer's confinement, though a monolayer's are those of the lone sheet. A crystal's have r²SCAN's shift from spin–orbit coupling, which nothing else has, and a glass's lie in the tails of its bands. No energy has vibrations or temperature.", "known_errors": "Against 10 measured activation energies of H₂'s reaction with dangling bonds and of the H's loss, with zero-point terms, HSE06 was 0.35 eV off on average (16% of their size). That missed our marks, but beat predicting no change between like cases. The others' mean misses were: HISS 0.36 eV (17%), r²SCAN 0.39 eV (18%). At the Si and Ge of a channel, its barriers counted from H₂ in the gas were on average 0.33 eV too low (21%), and its energies to free an H atom 0.48 eV too high (18%). Some of the measured barriers count from H₂ dissolved in the oxide, which could move that first error by 0.1 eV (6%) either way. Those are all in Si, SiGe, SiC or SiO₂, and no other material's, passivant's or step's energy was checked. r²SCAN's anharmonic X–H stretches were on average 2.6% from 12 measured ones, some of them on free surfaces. That failed our check, as it did no better between like cases than predicting no change. Against 10 measured levels of dangling bonds at Si and SiC under SiO₂, HSE06 was 0.58 eV off on average (28% of the gap). That failed our check, as it did no better between like cases than predicting no change. On Si its +1/0 levels were on average 0.31 eV too low (28%), and its 0/−1 levels 0.13 eV too high (12%). On SiC those of a C adatom over a second-layer C, which may not be the measured centre, were 2.01 eV too high (62%). Against 46 measured levels of main-group defects in bulk crystals, placed in the middle of such stacks' channels, HSE06 gave a value for 43, and was 0.13 eV off on average (7% of the gap). That missed our marks, but beat predicting no change between like cases. Against 24 measured levels of transition metals placed likewise, HSE06 was 0.18 eV off on average (13% of the gap). That passed our check. Against 9 measured levels in insulators, which are less surely assigned, HSE06 gave a value for 7, and was 0.54 eV off on average (8% of the insulator's calculated gap), mostly too low. That missed our marks, but beat predicting no change between like cases. Against 36 measured valence offsets at insulators, HSE06 was 0.73 eV off on average (36% of their size), mostly too low. That missed our marks, but beat predicting no change between like cases. HSE06's isotropic hyperfine couplings were a median of 22% from 9 measured ones. That missed our marks, but beat predicting no change between like cases. This stack's HSE06 barrier for holes from monoclinic HfO₂ into amorphous SiO₂, as a mean over its interfaces, is 0.44 eV (43%) under the median of 2 laboratories' measurements. A 4×4 k-mesh moved r²SCAN's formation energies of seven defects by up to 0.03 eV (about 1%) in a stack on Si that is 12 Å wide, and a Si vacancy's by 0.18 eV (about 5%) in one of 11 Å. The search for forms had one round unless the method says two, and it can miss a lower one, above all in a glass. After one round, a harder search put some charge over 0.1 eV lower in r²SCAN in 18 of 70 random defects, by 0.55 eV on average (19% of those formation energies) and up to 1.3. After two, a third round did so in 8 of 50 others, by 0.47 eV on average (23% of those formation energies) and up to 1.0. A state with fewer than two unpaired electrons had our DFT code's light search for lower electronic states, and its standard one lowered none of 180 such states. In 139 defects, VASP's r²SCAN levels on the same structures differed by 0.02 eV on average (0.8% of the first layer's HSE06 gap). In 73 cases drawn at random, a wider search from another seed found a passivated form over 0.1 eV lower in r²SCAN for 21, by up to 3.44 eV (74% of its binding energy). In 69 cases, VASP's r²SCAN binding energy on the same structures differed by 0.03 eV on average (0.5%).", "notes": ["Where a charge has rebonded, that goes into its binding and reaction energies too.", "Bare: In r²SCAN the search found a lower electronic state for charge −2, whose energy is given without a relaxation of its own.", "Bare: In HSE06's charge +2 every held start rebonded, so that the defect left the site at which it was made, or spread into the glass. A level to a charge that stayed includes that rearrangement, which needn't be undone when the carrier returns.", "Bare: In charge +2 the atoms ended in different forms in HSE06 and r²SCAN, so part of their difference is one of structure.", "Bare: At a level outside the gap of monoclinic HfO₂, one of the two charges would in time give its carrier to those bands. It stays at the defect here, since this thin cell's gap is wider or its own atoms hold it.", "With the passivant: In r²SCAN charge 0 lies 2.22 eV lower, by its relaxation alone, once the defect has moved to a site nearby, which isn't counted here.", "With the passivant: In charge −2 the atoms ended in different forms in HSE06 and r²SCAN, so part of their difference is one of structure.", "With the passivant: In HSE06's charge −2 the stack has rebonded well beyond the defect, and an atom over 5 Å away has moved by over 1 Å. Its energy and levels include that rearrangement.", "With the passivant: In HSE06's charge +2 the stack's own anions have bonded to each other (O146–O249), which takes two holes. A level that makes such a bond may be the stack's own, and the search reaches it beside only some defects.", "With the passivant: In charge +2 it lies 1.2 Å into the monoclinic HfO₂ from interface 1, monoclinic HfO₂(001) under amorphous SiO₂."], "conventions": "Edges, levels and orbitals count from each functional's own valence edge of monoclinic HfO₂, where that layer comes nearest to the bare defect. A built-in field makes that edge vary with depth, which moves any energy that changes the charge. A binding energy is what it takes to remove the passivant, and a reaction energy is negative where passivation gives energy off. A solid element has its r²SCAN structure, a dense k-mesh, and no spin unless it's Cr, Mn, Fe, Co or Ni. A hybrid's energy for a metal is a doubtful zero, as the program often warned there of an unstable state, and its search lowered Co and Ni by 0.1 to 0.3 eV an atom. An energy at an edge or at mid-gap has the Fermi level there in monoclinic HfO₂, and each defect in its lowest held charge. Atoms keep their numbers in the clean stack, added ones follow those, and z runs across the layers. Each near atom is at its periodic image nearest the defect, so a bond may cross the cell's edge. An IAO charge is an atom's charge in our DFT code's intrinsic atomic orbitals.", "band_edges_eV": {"HSE06": {"monoclinic HfO₂": {"valence": 0.0, "conduction": 5.68}, "amorphous SiO₂": {"valence": -0.54, "conduction": 6.93}}, "HISS": {"monoclinic HfO₂": {"valence": 0.0, "conduction": 6.51}, "amorphous SiO₂": {"valence": -0.62, "conduction": 7.92}}, "TASK": {"monoclinic HfO₂": {"valence": 0.0, "conduction": 5.51}, "amorphous SiO₂": {"valence": -0.47, "conduction": 8.03}}, "r²SCAN": {"monoclinic HfO₂": {"valence": 0.0, "conduction": 4.58}, "amorphous SiO₂": {"valence": -0.45, "conduction": 5.92}}, "G₀W₀ from HSE06, in the bulk crystal, on HSE06's scale, with no like correction to the defect's levels": {"known_error": "G₀W₀'s edges aren't shown to be better than the hybrids'. It has no vertex terms or vibrations, its gap of Si is 1.41 eV, or 26% over the 1.12 measured at room temperature, and a start from r²SCAN made seven crystals' gaps 6 to 15% narrower.", "monoclinic HfO₂": {"valence": -0.84, "conduction": 5.76}}}, "reaction_energy_at_mid-gap_eV": {"exchanging atoms with fcc Al and hcp Hf": {"HSE06": 6.15, "HISS": 6.71}}, "effect on the gap of monoclinic HfO₂": {"bare, it has a deep level in the gap, with a charge that has rebonded; with the passivant, it has a deep level in the gap": ["HSE06", "HISS", "TASK", "r²SCAN"]}, "lowest_held_charges_as_the_Fermi_level_rises_through_that_gap": {"bare": {"HSE06": ["+2", "0", "−1", "−2"], "HISS": ["+2", "0", "−1", "−2"], "TASK": ["+2", "0", "−1"], "r²SCAN": ["+2", "0", "−1"]}, "passivated": {"HSE06": ["+2", "+1", "0", "−1", "−2"], "HISS": ["+2", "+1", "0", "−1", "−2"], "TASK": ["+1", "0", "−1", "−2"], "r²SCAN": ["+1", "0", "−1", "−2"]}}, "charge_transition_levels_eV": {"bare": {"+2/+1, which are never the lowest together in HSE06": {"HSE06": 6.41, "HISS": 7.07, "TASK": 6.78}, "+2/0": {"HSE06": 4.54, "HISS": 5.19, "TASK": 4.63, "r²SCAN": 3.39}, "+1/0, which are never the lowest together in HSE06": {"HSE06": 2.66, "HISS": 3.3, "TASK": 2.47, "r²SCAN": 1.97}, "0/−1": {"HSE06": 5.32, "HISS": 6.02, "TASK": 4.92, "r²SCAN": 4.47}, "−1/−2": {"HSE06": 5.57, "HISS": 6.29, "TASK": 5.62, "r²SCAN": 4.79}}, "passivated": {"+2/+1": {"HSE06": 0.8, "HISS": 1.29, "TASK": -0.43, "r²SCAN": -0.22}, "+1/0": {"HSE06": 1.08, "HISS": 1.69, "TASK": 0.67, "r²SCAN": 0.45}, "0/−1": {"HSE06": 4.14, "HISS": 4.74, "TASK": 3.69, "r²SCAN": 3.22}, "−1/−2": {"HSE06": 4.34, "HISS": 5.16, "TASK": 4.44, "r²SCAN": 3.62}}}, "agreement_of_the_functionals": {"all_give_the_reaction_with_the_elements_one_sign": true}, "bare_at_mid-gap_in_HSE06": [{"charge": "+2", "net_spin_moment_mu_B": 0, "atoms": [{"atom": "Si152", "bonds_angstrom": {"O145": 1.59, "O237": 1.622, "O265": 1.639, "O233": 1.662}, "bond_angles_degrees": [96.3, 103.7, 104.7, 109.6, 114.4, 124.2], "iao_charge": 1.78, "iao_charge_in_the_clean_stack": 1.76}, {"atom": "Hf46", "bonds_angstrom": {"O249": 1.921, "O145": 2.011, "O122": 2.026, "O149": 2.136, "O118": 2.19, "O106": 2.344}, "iao_charge": 1.57, "iao_charge_in_the_clean_stack": 1.56}, {"atom": "Hf41", "bonds_angstrom": {"O105": 2.038, "O130": 2.073, "O94": 2.085, "O138": 2.133, "O116": 2.18, "O233": 2.251, "O265": 2.477}, "iao_charge": 1.59, "iao_charge_in_the_clean_stack": 1.59}, {"atom": "Hf36", "bonds_angstrom": {"O88": 1.98, "O92": 2.051, "O73": 2.083, "O106": 2.09, "O122": 2.116, "O62": 2.199}, "iao_charge": 1.53, "iao_charge_in_the_clean_stack": 1.55}, {"atom": "O117", "bonds_angstrom": {"Hf45": 2.076, "Hf47": 2.084, "Hf31": 2.449}, "bond_angles_degrees": [99.1, 121.5, 125.5], "iao_charge": -0.84, "iao_charge_in_the_clean_stack": -0.84}, {"atom": "O145", "bonds_angstrom": {"Si152": 1.59, "Hf46": 2.011}, "bond_angles_degrees": [142.3], "iao_charge": -0.86, "iao_charge_in_the_clean_stack": -0.86}, {"atom": "Hf42", "bonds_angstrom": {"O241": 1.92, "O122": 1.976, "O92": 2.052, "O244": 2.078, "O114": 2.144, "O109": 2.317}, "iao_charge": 1.52, "iao_charge_in_the_clean_stack": 1.53}, {"atom": "O233", "bonds_angstrom": {"Si152": 1.662, "Hf48": 2.119, "Hf41": 2.251}, "bond_angles_degrees": [102.4, 105.5, 143.0], "iao_charge": -0.87, "iao_charge_in_the_clean_stack": -0.86}], "distances_across_the_defect_angstrom": {"Si152–Hf41": 3.07, "Si152–Hf46": 3.41, "Hf46–Hf41": 4.19}, "new_bonds_angstrom": {"Hf41–O138": 2.13, "Hf41–O233": 2.25, "Hf46–O145": 2.01, "Hf48–O244": 2.27, "Si152–O265": 1.64}, "broken_bonds_angstrom": {"Hf36–O117": 2.85, "Hf41–O145": 3.65, "Hf42–O233": 4.14, "Hf45–O138": 4.01, "Hf47–O265": 4.68, "Hf48–O145": 3.96, "Hf49–O244": 3.57}, "largest_move_of_a_host_atom_angstrom": {"within 5 Å": 3.01, "beyond": 0.58}, "included_correction_for_periodic_images_eV": 0.21}], "passivated_in_HSE06": [{"charge": "+2", "net_spin_moment_mu_B": 0, "atoms": [{"atom": "Al268", "bonds_angstrom": {"O149": 1.738, "O122": 1.755, "O118": 1.795, "O106": 1.844}, "bond_angles_degrees": [87.5, 89.0, 100.3, 108.9, 131.9, 143.5], "iao_charge": 1.27}, {"atom": "Al269", "bonds_angstrom": {"O265": 1.777, "O105": 1.816, "O130": 1.839, "O94": 1.862, "O116": 2.019}, "iao_charge": 1.23}, {"atom": "Si152", "bonds_angstrom": {"O145": 1.569, "O233": 1.615, "O237": 1.635, "O232": 1.803}, "bond_angles_degrees": [84.3, 99.6, 99.6, 112.3, 114.6, 143.0], "iao_charge": 1.76, "iao_charge_in_the_clean_stack": 1.76}, {"atom": "Hf44", "bonds_angstrom": {"O191": 1.947, "O121": 2.018, "O97": 2.042, "O135": 2.147, "O118": 2.185, "O104": 2.258}, "iao_charge": 1.58, "iao_charge_in_the_clean_stack": 1.54}, {"atom": "O149", "bonds_angstrom": {"Si161": 1.573, "Al268": 1.738}, "bond_angles_degrees": [126.0], "iao_charge": -0.92, "iao_charge_in_the_clean_stack": -0.86}, {"atom": "O146", "bonds_angstrom": {"O249": 1.424, "Si184": 1.709}, "bond_angles_degrees": [114.3], "iao_charge": -0.47, "iao_charge_in_the_clean_stack": -0.93}, {"atom": "Si161", "bonds_angstrom": {"O149": 1.573, "O211": 1.603, "O267": 1.603, "O249": 1.75}, "bond_angles_degrees": [100.5, 104.7, 107.8, 110.3, 114.3, 117.6], "iao_charge": 1.82, "iao_charge_in_the_clean_stack": 1.78}], "new_bonds_angstrom": {"O94–Al269": 1.86, "O105–Al269": 1.82, "O106–Al268": 1.84, "O116–Al269": 2.02, "O118–Al268": 1.79, "O122–Al268": 1.76, "O130–Al269": 1.84, "O133–Si171": 2.09, "O146–O249": 1.42, "O149–Al268": 1.74, "Si152–O232": 1.8, "Si161–O249": 1.75, "O265–Al269": 1.78}, "broken_bonds_angstrom": {"Hf44–O149": 3.55, "O146–Si161": 2.62}, "largest_move_of_a_host_atom_angstrom": {"within 5 Å": 1.23, "beyond": 0.76}, "included_correction_for_periodic_images_eV": 0.14}, {"charge": "+1", "net_spin_moment_mu_B": 1, "atoms": [{"atom": "Al268", "bonds_angstrom": {"O122": 1.785, "O149": 1.792, "O106": 1.883, "O249": 1.916, "O118": 1.918}, "iao_charge": 1.25}, {"atom": "Al269", "bonds_angstrom": {"O265": 1.777, "O130": 1.834, "O105": 1.835, "O94": 1.859, "O116": 1.947}, "iao_charge": 1.24}, {"atom": "Si152", "bonds_angstrom": {"O233": 1.557, "O145": 1.59, "O237": 1.646, "O232": 1.796}, "bond_angles_degrees": [84.2, 105.8, 106.5, 109.5, 113.2, 130.9], "iao_charge": 1.77, "iao_charge_in_the_clean_stack": 1.76}, {"atom": "O249", "bonds_angstrom": {"Al268": 1.916, "Hf45": 2.101}, "bond_angles_degrees": [105.3], "iao_charge": -0.48, "iao_charge_in_the_clean_stack": -0.71}, {"atom": "Hf48", "bonds_angstrom": {"O145": 1.953, "O116": 1.992, "O121": 2.032, "O253": 2.039, "O109": 2.152, "O93": 2.511}, "iao_charge": 1.57, "iao_charge_in_the_clean_stack": 1.55}, {"atom": "O233", "bonds_angstrom": {"Si152": 1.557, "Hf42": 2.105}, "bond_angles_degrees": [124.9], "iao_charge": -0.86, "iao_charge_in_the_clean_stack": -0.86}, {"atom": "O248", "bonds_angstrom": {"Si189": 1.604, "Si171": 1.639}, "bond_angles_degrees": [166.1], "iao_charge": -0.92, "iao_charge_in_the_clean_stack": -0.88}], "new_bonds_angstrom": {"Hf48–O93": 2.51, "O94–Al269": 1.86, "O105–Al269": 1.84, "O106–Al268": 1.88, "O116–Al269": 1.95, "O118–Al268": 1.92, "O122–Al268": 1.79, "O130–Al269": 1.83, "O149–Al268": 1.79, "Si152–O232": 1.8, "O249–Al268": 1.92, "O265–Al269": 1.78}, "broken_bonds_angstrom": {"Hf48–O233": 3.99, "Hf48–O248": 3.0}, "largest_move_of_a_host_atom_angstrom": {"within 5 Å": 1.33, "beyond": 0.56}, "hirshfeld_spins": {"O249": 0.77}, "hyperfine_couplings_MHz": [{"atom": "O249", "isotope": "O-17", "isotropic": -42.7, "principal_values": [-298.5, 84.9, 85.7]}, {"atom": "O146", "isotope": "O-17", "isotropic": -37.0, "principal_values": [-65.2, -23.1, -22.8]}, {"atom": "O122", "isotope": "O-17", "isotropic": -12.0, "principal_values": [-39.7, 1.8, 2.0]}, {"atom": "Al268", "isotope": "Al-27", "isotropic": -21.4, "principal_values": [-23.0, -22.2, -19.0]}], "localised_orbitals": [{"eV": 2.53, "spin": "down", "filling": 0.0, "share_on_the_near_atoms": 0.84, "largest_shares": {"O249": 0.7}}], "included_correction_for_periodic_images_eV": 0.0}, {"charge": "0", "net_spin_moment_mu_B": 0, "atoms": [{"atom": "Al268", "bonds_angstrom": {"O122": 1.784, "O149": 1.829, "O249": 1.83, "O106": 1.864, "O118": 1.91}, "iao_charge": 1.25}, {"atom": "Al269", "bonds_angstrom": {"O265": 1.789, "O105": 1.82, "O130": 1.844, "O94": 1.845, "O116": 2.02}, "iao_charge": 1.24}, {"atom": "Si152", "bonds_angstrom": {"O233": 1.557, "O145": 1.595, "O237": 1.652, "O232": 1.788}, "bond_angles_degrees": [84.1, 104.3, 108.2, 108.9, 113.0, 131.4], "iao_charge": 1.77, "iao_charge_in_the_clean_stack": 1.76}, {"atom": "Hf48", "bonds_angstrom": {"O145": 1.962, "O116": 2.03, "O121": 2.047, "O253": 2.066, "O109": 2.108, "O248": 2.388}, "iao_charge": 1.58, "iao_charge_in_the_clean_stack": 1.55}, {"atom": "O233", "bonds_angstrom": {"Si152": 1.557, "Hf42": 2.121}, "bond_angles_degrees": [120.3], "iao_charge": -0.87, "iao_charge_in_the_clean_stack": -0.86}], "new_bonds_angstrom": {"O94–Al269": 1.84, "O105–Al269": 1.82, "O106–Al268": 1.86, "O116–Al269": 2.02, "O118–Al268": 1.91, "O122–Al268": 1.78, "O130–Al269": 1.84, "O133–Si171": 1.97, "O149–Al268": 1.83, "Si152–O232": 1.79, "Si161–O249": 1.84, "O249–Al268": 1.83, "O265–Al269": 1.79}, "broken_bonds_angstrom": {"Hf48–O233": 3.97}, "largest_move_of_a_host_atom_angstrom": {"within 5 Å": 1.66, "beyond": 0.5}, "included_correction_for_periodic_images_eV": 0.0, "near_atoms_angstrom": {"O94": [-0.34, 0.88, -1.93], "Al268": [0.95, -2.06, -0.29], "Al269": [-0.6, 2.2, -0.67], "O122": [-0.78, -2.21, -0.69], "O118": [1.89, -0.81, -1.38], "O149": [1.98, -1.27, 1.01], "O130": [1.24, 2.31, -0.74], "O145": [-2.57, 0.27, 1.36], "O265": [-0.76, 2.78, 1.02], "Hf40": [1.65, 1.15, -2.5], "O116": [-2.51, 1.71, -1.11], "O233": [-1.69, -2.1, 1.81], "Si152": [-2.18, -0.78, 2.49], "O109": [-3.3, -0.83, -1.43], "O249": [1.12, -3.45, 0.88], "Hf42": [-2.6, -2.78, 0.02], "Si161": [2.0, -2.47, 2.17], "O106": [1.31, -3.28, -1.64], "Hf48": [-3.88, 0.65, -0.05], "Si166": [0.42, 3.45, 1.94], "O105": [-0.99, 3.78, -1.48], "Hf36": [-0.63, -3.43, -2.46], "O237": [-1.76, -0.07, 3.93], "Hf35": [2.5, -2.17, -2.99], "Hf37": [-2.86, 3.48, -2.4], "O232": [-3.72, -1.13, 3.33], "O253": [-4.9, 2.26, 0.74], "O248": [-5.33, 0.06, 1.75], "O121": [-5.66, -0.05, -0.77]}}, {"charge": "−1", "net_spin_moment_mu_B": 1, "atoms": [{"atom": "Al268", "bonds_angstrom": {"O122": 1.791, "O149": 1.8, "O106": 1.884, "O118": 1.885, "O249": 1.912}, "iao_charge": 1.24}, {"atom": "Al269", "bonds_angstrom": {"O265": 1.784, "O105": 1.819, "O130": 1.836, "O94": 1.872, "O116": 2.029}, "iao_charge": 1.23}, {"atom": "Si152", "bonds_angstrom": {"O145": 1.611, "O237": 1.647, "O233": 1.714}, "bond_angles_degrees": [93.2, 108.9, 118.9], "iao_charge": 1.34, "iao_charge_in_the_clean_stack": 1.76}, {"atom": "Hf44", "bonds_angstrom": {"O191": 1.915, "O121": 2.035, "O97": 2.062, "O135": 2.135, "O118": 2.151, "O104": 2.243}, "iao_charge": 1.54, "iao_charge_in_the_clean_stack": 1.54}, {"atom": "O149", "bonds_angstrom": {"Si161": 1.599, "Al268": 1.8}, "bond_angles_degrees": [95.1], "iao_charge": -0.95, "iao_charge_in_the_clean_stack": -0.86}, {"atom": "O146", "bonds_angstrom": {"Si184": 1.645, "Si157": 1.857, "Hf45": 2.542, "Hf49": 2.706}, "bond_angles_degrees": [87.8, 89.8, 92.5, 93.0, 123.1, 144.4], "iao_charge": -0.93, "iao_charge_in_the_clean_stack": -0.93}, {"atom": "Si161", "bonds_angstrom": {"O149": 1.599, "O267": 1.616, "O211": 1.62, "O249": 1.667}, "bond_angles_degrees": [95.1, 104.5, 107.4, 112.9, 118.1, 119.3], "iao_charge": 1.78, "iao_charge_in_the_clean_stack": 1.78}], "new_bonds_angstrom": {"Hf45–O146": 2.54, "Hf49–O146": 2.71, "O94–Al269": 1.87, "O105–Al269": 1.82, "O106–Al268": 1.88, "O116–Al269": 2.03, "O118–Al268": 1.88, "O122–Al268": 1.79, "O130–Al269": 1.84, "O146–Si157": 1.86, "O149–Al268": 1.8, "Si161–O249": 1.67, "O249–Al268": 1.91, "O265–Al269": 1.78}, "broken_bonds_angstrom": {"Hf44–O149": 3.55, "O146–Si161": 3.3}, "largest_move_of_a_host_atom_angstrom": {"within 5 Å": 1.35, "beyond": 0.97}, "hirshfeld_spins": {"Si152": 0.63}, "hyperfine_couplings_MHz": [{"atom": "Si152", "isotope": "Si-29", "isotropic": -1264.3, "principal_values": [-1382.8, -1205.3, -1204.9]}, {"atom": "O237", "isotope": "O-17", "isotropic": -119.9, "principal_values": [-135.2, -113.0, -111.4]}, {"atom": "O233", "isotope": "O-17", "isotropic": -62.6, "principal_values": [-81.9, -53.4, -52.6]}, {"atom": "O145", "isotope": "O-17", "isotropic": -37.7, "principal_values": [-64.4, -24.9, -23.9]}], "localised_orbitals": [{"eV": 2.96, "spin": "up", "filling": 1.0, "share_on_the_near_atoms": 0.86, "largest_shares": {"Si152": 0.55, "O145": 0.1, "O149": 0.09}}, {"eV": 6.03, "spin": "down", "filling": 0.0, "share_on_the_near_atoms": 0.73, "largest_shares": {"Si152": 0.46, "O149": 0.07}}], "included_correction_for_periodic_images_eV": 0.11}, {"charge": "−2", "net_spin_moment_mu_B": 0, "atoms": [{"atom": "Al268", "bonds_angstrom": {"O149": 1.787, "O122": 1.808, "O106": 1.876, "O118": 1.896, "O249": 1.92}, "iao_charge": 1.24}, {"atom": "Al269", "bonds_angstrom": {"O265": 1.819, "O105": 1.829, "O130": 1.849, "O94": 1.893, "O116": 1.974}, "iao_charge": 1.24}, {"atom": "Si152", "bonds_angstrom": {"O145": 1.636, "O237": 1.665}, "bond_angles_degrees": [105.6], "iao_charge": 0.91, "iao_charge_in_the_clean_stack": 1.76}, {"atom": "Hf42", "bonds_angstrom": {"O241": 1.924, "O233": 2.008, "O122": 2.054, "O92": 2.111, "O114": 2.229, "O109": 2.41}, "iao_charge": 1.56, "iao_charge_in_the_clean_stack": 1.53}, {"atom": "O244", "bonds_angstrom": {"Si189": 1.666, "Hf49": 1.979}, "bond_angles_degrees": [135.4], "iao_charge": -0.83, "iao_charge_in_the_clean_stack": -0.87}, {"atom": "Hf44", "bonds_angstrom": {"O191": 1.901, "O121": 2.018, "O97": 2.081, "O135": 2.122, "O118": 2.181, "O104": 2.258}, "iao_charge": 1.54, "iao_charge_in_the_clean_stack": 1.54}, {"atom": "O149", "bonds_angstrom": {"Si161": 1.6, "Al268": 1.787}, "bond_angles_degrees": [95.7], "iao_charge": -0.95, "iao_charge_in_the_clean_stack": -0.86}, {"atom": "O146", "bonds_angstrom": {"Si184": 1.643, "Si157": 1.911, "Hf49": 2.437, "Hf45": 2.535}, "bond_angles_degrees": [89.0, 92.6, 93.2, 97.7, 126.7, 135.4], "iao_charge": -0.91, "iao_charge_in_the_clean_stack": -0.93}], "new_bonds_angstrom": {"Hf45–O146": 2.54, "Hf49–O146": 2.44, "O94–Al269": 1.89, "O105–Al269": 1.83, "O106–Al268": 1.88, "O116–Al269": 1.97, "O118–Al268": 1.9, "O122–Al268": 1.81, "O130–Al269": 1.85, "O146–Si157": 1.91, "O149–Al268": 1.79, "Si161–O249": 1.67, "Si189–O233": 1.81, "O249–Al268": 1.92, "O265–Al269": 1.82}, "broken_bonds_angstrom": {"Hf42–O244": 2.95, "Hf44–O149": 3.54, "O146–Si161": 3.33, "Si152–O233": 3.68}, "largest_move_of_a_host_atom_angstrom": {"within 5 Å": 1.42, "beyond": 1.17}, "localised_orbitals": [{"eV": 2.91, "spin": "both", "filling": 1.0, "share_on_the_near_atoms": 0.81, "largest_shares": {"Si152": 0.64}}], "included_correction_for_periodic_images_eV": 0.34}], "higher_forms_with_the_passivant": {"charge +1": {"r²SCAN": [{"eV_higher": 0.31, "net_spin_moment_mu_B": 1, "new_bonds_angstrom": {"O94–Al269": 1.84, "O105–Al269": 1.82, "O106–Al268": 1.87, "O116–Al269": 2.06, "O118–Al268": 1.92, "O122–Al268": 1.8, "O130–Al269": 1.85, "O149–Al268": 1.79, "Si152–O232": 1.82, "O249–Al268": 1.9, "O265–Al269": 1.76}, "broken_bonds_angstrom": {"Hf47–O265": 2.88}}]}, "charge 0": {"r²SCAN": [{"eV_higher": 0.05, "net_spin_moment_mu_B": 0, "new_bonds_angstrom": {"Hf48–O93": 2.63, "O94–Al269": 1.87, "O105–Al269": 1.84, "O106–Al268": 1.88, "O116–Al269": 1.95, "O118–Al268": 1.93, "O122–Al268": 1.79, "O130–Al269": 1.83, "O149–Al268": 1.84, "Si152–O232": 1.8, "Si161–O249": 1.86, "O249–Al268": 1.83, "O265–Al269": 1.79}, "broken_bonds_angstrom": {"Hf48–O233": 4.04, "Hf48–O248": 2.96}}, {"eV_higher": 0.4, "net_spin_moment_mu_B": 0, "new_bonds_angstrom": {"O94–Al269": 1.85, "O105–Al269": 1.82, "O106–Al268": 1.86, "O116–Al269": 2.06, "O118–Al268": 1.93, "O122–Al268": 1.8, "O130–Al269": 1.84, "O149–Al268": 1.84, "Si152–O232": 1.81, "Si161–O249": 1.86, "O249–Al268": 1.83, "O265–Al269": 1.77}}]}, "charge −1": {"r²SCAN": [{"eV_higher": 0.22, "net_spin_moment_mu_B": 1, "new_bonds_angstrom": {"O94–Al269": 1.93, "O105–Al269": 1.91, "O106–Al268": 1.88, "O118–Al268": 1.9, "O122–Al268": 1.81, "O130–Al269": 1.83, "O145–Al269": 1.88, "O149–Al268": 1.86, "Si161–O249": 1.82, "O249–Al268": 1.8, "O265–Al269": 1.84}}, {"eV_higher": 0.37, "net_spin_moment_mu_B": 1, "new_bonds_angstrom": {"O94–Al269": 1.86, "O105–Al269": 1.82, "O106–Al268": 1.87, "O116–Al269": 2.05, "O118–Al268": 1.93, "O122–Al268": 1.8, "O130–Al269": 1.85, "O149–Al268": 1.83, "Si161–O249": 1.84, "O249–Al268": 1.82, "O265–Al269": 1.78}}]}, "charge −2": {"HSE06": [{"eV_higher": 0.04, "net_spin_moment_mu_B": 0, "new_bonds_angstrom": {"O94–Al269": 1.94, "O105–Al269": 1.89, "O118–Al268": 1.95, "O122–Al268": 1.85, "O130–Al269": 1.83, "O145–Al269": 1.87, "O149–Al268": 1.91, "Si152–Al268": 2.68, "Si161–O249": 1.82, "O249–Al268": 1.82, "O265–Al269": 1.84}}], "r²SCAN": [{"eV_higher": 0.07, "net_spin_moment_mu_B": 0, "new_bonds_angstrom": {"Hf45–O146": 2.52, "Hf49–O146": 2.43, "O94–Al269": 1.9, "O105–Al269": 1.83, "O106–Al268": 1.88, "O116–Al269": 1.97, "O118–Al268": 1.89, "O122–Al268": 1.81, "O130–Al269": 1.85, "O133–Si171": 2.11, "O146–Si157": 1.93, "O149–Al268": 1.79, "Si161–O249": 1.68, "Si189–O233": 1.82, "O249–Al268": 1.92, "O265–Al269": 1.82}, "broken_bonds_angstrom": {"Hf42–O244": 3.0, "Hf44–O149": 3.54, "O146–Si161": 3.33, "Si152–O233": 3.7}}, {"eV_higher": 0.67, "net_spin_moment_mu_B": 0, "new_bonds_angstrom": {"O94–Al269": 1.89, "O105–Al269": 1.86, "O106–Al268": 1.9, "O116–Al269": 2.02, "O118–Al268": 1.93, "O122–Al268": 1.8, "O130–Al269": 1.86, "O149–Al268": 1.83, "Si161–O249": 1.84, "O249–Al268": 1.82, "O265–Al269": 1.8}}]}}, "charges_tried_and_not_held_with_the_passivant": {"r²SCAN": {"−3": "an electron lay in the stack's own empty states, wholly or in part", "−4": "an electron lay in the stack's own empty states, wholly or in part"}}, "run_times": ["r²SCAN relaxation in our DFT code, 56 runs (266 to 267 atoms): 122 to 1,950 s each on 16 vCPUs (AMD EPYC, Intel Xeon, Intel Xeon 6975P-C).", "search of the defect's forms with the learned potential PET-MAD, 4 runs (266 atoms): 316 to 390 s each on 16 vCPUs (AMD EPYC, Intel Xeon).", "r²SCAN single point with a search for lower states in our DFT code, 13 runs (266 to 267 atoms): 174 to 1,080 s each on 32 vCPUs (AMD EPYC, Intel Xeon).", "r²SCAN rough single points on the proposed forms in our DFT code, 6 runs (266 atoms): 158 to 485 s each on 16 vCPUs (AMD EPYC, Intel Xeon).", "relaxations with a learned potential, and not DFT, 19 runs (266 atoms): 7 to 22 s each on one shared H100.", "HSE06 relaxation in our DFT code, 7 runs (266 to 267 atoms): 385 to 2,376 s each on 32 vCPUs (AMD EPYC, Intel Xeon).", "HSE06 single point with a search for lower states in our DFT code, 5 runs (266 to 267 atoms): 61 to 228 s each on one H200.", "HSE06 relaxation in our DFT code, 3 runs (266 atoms): 27 to 49 s each on one H200.", "HSE06 relaxation in our DFT code, 3 runs (266 atoms): 26 to 43 s each on one H100.", "HSE06 single point with a search for lower states in our DFT code (266 atoms): 67 s on one H100.", "HISS single point with a search for lower states in our DFT code, 4 runs (266 to 267 atoms): 80 to 98 s each on one H200.", "HISS single point with a search for lower states in our DFT code, 2 runs (266 atoms): 112 to 273 s each on one H100.", "TASK single point with a search for lower states in our DFT code, 10 runs (266 atoms): 182 to 1,218 s each on 32 vCPUs (AMD EPYC).", "TASK single point with a search for lower states in our DFT code (267 atoms): 20 s on one H200.", "HSE06 single point with a search for lower states in our DFT code, 5 runs (266 atoms): 1,256 to 5,253 s each on 32 vCPUs (AMD EPYC, Intel Xeon).", "HISS single point with a search for lower states in our DFT code, 5 runs (266 atoms): 1,682 to 2,572 s each on 32 vCPUs (AMD EPYC, Intel Xeon)."]}